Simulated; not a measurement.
{"formula": "Ag3Al", "space_group": "R3", "property": "electric field gradients and quadrupole couplings", "method": {"name": "r²SCAN", "program": "dft", "known_error": "In our tests on 74 crystals, 83 quadrupole couplings of various elements lay typically 10% from the measured ones, and within 25% four times in five, though small ones can be far off."}, "notes": ["The gradients are for atoms at rest. Vzz is the tensor's principal value of largest size. A coupling is the size of eQVzz/h, for the isotope's tabulated quadrupole moment Q (Stone, IAEA, INDC(NDS)-0833, 2021). A site's number counts its element's sites in the structure's order."], "caution": "Some of these results are doubtful; see the notes after them.", "structure": {"cell": {"a": 9.855, "c": 11.961}, "sites": [["Ag", "9b", 0.008, 0.8345, 0], ["Ag", "9b", 0.0539, 0.1922, 0.6162], ["Ag", "9b", 0.0938, 0.3468, 0.8328], ["Ag", "9b", 0.1266, 0.7481, 0.439], ["Ag", "9b", 0.1904, 0.0601, 0.3846], ["Al", "3a", 0, 0, 0.1847], ["Al", "3a", 0, 0, 0.8157], ["Al", "9b", 0.0323, 0.5783, 0.8963]], "relaxed_in": "r²SCAN", "starting_structure": "a calculated one from the Materials Project"}, "values": {"sites": {"Ag1": {"Vzz_1e21_V_per_m2": 3.74, "asymmetry": 0.5}, "Ag2": {"Vzz_1e21_V_per_m2": 4.58, "asymmetry": 0.32}, "Ag3": {"Vzz_1e21_V_per_m2": 3.54, "asymmetry": 0.6}, "Ag4": {"Vzz_1e21_V_per_m2": 1.55, "asymmetry": 0.97}, "Ag5": {"Vzz_1e21_V_per_m2": 3.12, "asymmetry": 0.61}, "Al1": {"Vzz_1e21_V_per_m2": 0.25, "asymmetry": 0.0, "Vzz_axis": "along c", "isotope": "27Al", "quadrupole_coupling_size_MHz": 0.881, "highest_NQR_line_MHz": 0.264}, "Al2": {"Vzz_1e21_V_per_m2": 0.0}, "Al3": {"Vzz_1e21_V_per_m2": 0.38, "asymmetry": 0.09, "Vzz_axis": "at 83° to its shortest bond (to Ag)", "isotope": "27Al", "quadrupole_coupling_size_MHz": 1.34, "highest_NQR_line_MHz": 0.402}}}, "ground_state": {"method": "r²SCAN", "program": "dft", "energy_above_hull_meV_per_atom": 0, "magnetic_order": "none"}, "notes_on_the_results": {"notes": ["At Al1, a coarser mesh of k-points changes the gradient by 19%.", "At Al3, a coarser mesh of k-points changes the gradient by 6%.", "By Löwdin's projections, Al1's p orbital along the axis of Vzz holds 0.98 electrons, and the two across it 0.89 each on average; Al3's p orbital along the axis of Vzz holds 0.96 electrons, and the two across it 0.96 each on average. These counts move charge from anions to cations, so they compare only between sites with like neighbours, and to about 0.03 electron. In our tests an imbalance of under 0.2 electron followed the gradient poorly.", "At Al2, Vzz is under 0.005 in size, and is counted as zero.", "At Ag1, Ag2, Ag3, Ag4 and Ag5, a coarser mesh of k-points may change the gradient by up to a quarter, or by 0.04 × 10²¹ V/m² where it is small.", "Where the asymmetry is near 1, Vzz's sign and axis say little."]}, "run_times": {"this_property": ["r²SCAN single point with electric field gradients, 2 runs (20 atoms): 16 s (250 k-points) and 31 s (648 k-points) on 16 vCPUs (AMD EPYC).", "r²SCAN single point (20 atoms, 250 k-points): 75 s on 16 vCPUs (Intel Xeon).", "Together these used 33 vCPU-minutes."]}}